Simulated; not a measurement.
{"material": "amorphous SiO₂/largely crystalline HfO₂ with an oxide layer of 50% Ge and 50% Nb", "family": "dipole layers between amorphous silica and largely crystalline hafnia", "design": {"dopant": "Nb", "codopant": "Ge", "share": 50}, "added_cations_1e14_per_cm2": {"Ge": 3.63, "Nb": 3.63}, "method": "Learned potentials made this structure. NEP89 quenched the two films, and PET-MAD relaxed them, and then, with every mass set to 25 u, melted the middle of the stack at 5000 K, held it at 3200 K for 4.5 ps, cooled it to 1400 K in 9 ps and then to 100 K, and relaxed it. r²SCAN at 500 eV (PAW, Γ point, dipole correction) then relaxed it for up to 12 steps, towards 0.12 eV/Å. Atoms tagged 0 stayed where the potentials put them, and those tagged 2 moved as one body. The undoped stacks' and crystalline oxides' values were calculated beforehand in the DFT code, with the same PAW files. A threshold shift is the vacuum step of a blank, which is the same stack with a layer of HfO₂, less this stack's.", "check_against_measurements": "This method missed its check: for six elements, differences between mean shifts were 0.32 V off, where 0.25 was allowed and predicting no change gives 0.44. That supports a large change's direction, and not its size. The other quantities are unchecked. No measured shift was compared for Ge. No measured shift was compared for Nb.", "limits": "There is no silicon channel, gate metal or fixed charge, and the layer was put at the interface by hand. The potentials have no explicit long-range electrostatics. PET-MAD's energies favour large dipoles more than r²SCAN's do, so it probably exaggerates differences between layers. The slab's free faces can set its gap. The melt's height is fixed by an assumed volume for each oxide, which the added thickness mostly repeats.", "note": "This is one small glass. Its step scatters from glass to glass by 0.6 to 1.2 V, depending on the layer, so only the mean of many is a prediction. A state's shares are as the DFT code divides it among the atoms, and another division would give other shares.", "zero_of_the_shifts": "The blank only adds HfO₂ to HfO₂, which should shift nothing, yet its vacuum step lies 0.26 ± 0.05 V from that of the stack with no layer, for an unknown cause. So the zero of these shifts is unsure by about that much, and those from the blank were mostly more negative than the measured ones. This layer's mean shift is negative from the blank and positive from the stack with no layer, so the calculation doesn't show which way it moves a threshold.", "threshold_shift_of_all_cells_V": {"mean": -0.135, "standard_error": 0.064, "cells": 125, "mean_from_the_stack_with_no_layer": 0.124}, "r2SCAN": {"vacuum_step_hafnia_less_silica_eV": -1.938, "slab_gap_eV": 3.696, "highest_filled_state_shares": {"O": 0.95, "Si": 0.0, "Hf": 0.04, "Ge": 0.0, "Nb": 0.0}, "lowest_empty_state_shares": {"O": 0.34, "Si": 0.01, "Hf": 0.03, "Ge": 0.01, "Nb": 0.62}, "threshold_shift_V": 0.477, "largest_force_left_eV_per_angstrom": 0.09, "dopants": {"Ge": {"effective_coordination_number": 4.19, "oxygen_bond_angstrom": 1.762, "share_of_its_oxygens_on_Si": 0.19, "share_of_its_oxygens_on_Hf": 0.5}, "Nb": {"effective_coordination_number": 4.68, "oxygen_bond_angstrom": 1.916, "share_of_its_oxygens_on_Si": 0.3, "share_of_its_oxygens_on_Hf": 0.5}}, "Si_O_Si_bridges": 43, "oxygens_on_one_Si": 10, "O_O_bonds": 0}, "structure_from_the_learned_potentials": {"cell_angstrom": [10.5, 10.5, 30.0], "elements": "O Si O O O O O O O O O O O Si Si Si O O Si Si O O O O Si Si O Si Si O Si O Si O O O O Si O Si Si O O O Si O O O O O Si O O O O O O O Si O Si O Si O O Si Si Si Si O O O Hf O O Hf Hf O O O O O O O O O O O O Hf O O O Hf O Hf O O O O O O Hf O Hf O O Hf Hf Hf O O Hf O O O Hf Hf O O O O Hf O Hf Hf O Hf O Hf O Hf O O Hf Hf O O O Hf O O O Hf O O Ge O O O O Nb O Nb O O O Ge O O O O O Nb Nb Ge Ge O O O", "tags": "01100111000100001100110111110001100100111000001010010110000111100011001111121122222111212221111211212221112211212222112211212122112221122211121211111111111111111111111111", "positions_angstrom": [[9.02, 7.674, 6.292], [8.427, 8.295, 12.346], [3.52, 7.317, 10.598], [6.569, 7.898, 8.902], [5.704, 0.952, 7.944], [2.151, 8.347, 12.369], [6.094, 0.926, 16.426], [2.617, 1.877, 9.787], [7.184, 9.766, 6.354], [5.627, 4.313, 5.726], [6.888, 3.154, 7.611], [1.362, 3.502, 11.455], [9.786, 10.264, 6.252], [10.114, 6.482, 6.63], [3.222, 9.884, 6.572], [6.782, 3.162, 5.982], [7.938, 6.926, 13.058], [0.835, 7.238, 14.304], [4.653, 4.762, 6.992], [9.652, 3.538, 6.266], [5.582, 5.635, 10.459], [1.155, 6.128, 10.96], [3.261, 10.345, 8.124], [5.868, 2.877, 9.946], [7.498, 6.58, 14.589], [2.435, 6.256, 9.966], [2.218, 9.799, 10.358], [0.951, 8.567, 13.389], [9.175, 4.836, 8.888], [6.327, 1.685, 5.492], [5.993, 0.391, 6.42], [6.861, 10.118, 10.252], [3.181, 8.783, 11.222], [0.166, 2.249, 6.125], [3.303, 5.57, 6.567], [10.398, 5.048, 13.016], [5.41, 5.811, 7.958], [2.508, 6.942, 6.984], [4.598, 9.525, 11.586], [5.468, 4.094, 10.975], [7.687, 8.891, 9.567], [2.224, 7.022, 8.577], [3.272, 8.268, 6.492], [9.987, 6.098, 8.222], [8.67, 9.215, 6.782], [1.891, 0.118, 5.951], [8.503, 8.114, 10.739], [4.352, 3.371, 7.828], [6.062, 1.146, 12.337], [10.084, 5.055, 5.82], [0.534, 0.724, 6.654], [9.722, 4.47, 10.368], [1.067, 7.062, 6.273], [1.591, 9.776, 14.252], [6.527, 3.994, 12.175], [8.748, 9.251, 8.404], [8.274, 3.358, 5.411], [9.363, 3.619, 7.85], [5.638, 2.512, 8.417], [3.994, 3.598, 11.462], [6.106, 10.151, 11.711], [5.927, 6.262, 14.891], [0.356, 4.79, 11.493], [4.597, 10.316, 5.852], [0.81, 0.624, 8.284], [6.348, 6.304, 9.157], [2.675, 3.336, 10.53], [5.213, 6.049, 16.36], [2.168, 0.381, 9.174], [7.698, 5.417, 9.152], [7.122, 9.253, 12.638], [2.769, 4.695, 9.582], [9.29, 8.419, 16.998], [3.689, 8.986, 20.868], [7.503, 8.654, 20.977], [1.989, 0.72, 24.157], [1.796, 9.79, 20.469], [2.814, 6.354, 19.81], [3.738, 7.119, 24.588], [3.738, 9.926, 24.529], [7.237, 9.928, 24.537], [7.24, 1.869, 24.587], [3.739, 4.676, 24.534], [7.282, 0.464, 19.75], [7.733, 9.801, 17.162], [5.133, 4.922, 19.327], [8.978, 4.723, 22.581], [8.119, 0.285, 14.396], [8.987, 7.444, 22.773], [8.988, 0.722, 24.159], [5.487, 9.971, 22.575], [1.647, 3.84, 18.681], [7.873, 7.994, 15.417], [5.657, 9.698, 20.31], [10.411, 5.725, 20.334], [1.989, 5.97, 24.161], [0.282, 3.303, 20.888], [8.508, 5.382, 14.981], [8.977, 9.971, 22.575], [1.138, 1.965, 17.081], [7.236, 4.678, 24.542], [5.487, 4.722, 22.58], [5.49, 0.721, 24.161], [3.59, 3.497, 20.901], [3.553, 7.797, 18.692], [2.258, 0.908, 19.357], [3.738, 1.867, 24.587], [0.239, 3.307, 23.061], [2.014, 4.748, 20.439], [0.47, 2.014, 19.1], [1.986, 4.718, 22.579], [0.1, 8.613, 20.996], [3.74, 8.556, 23.058], [1.989, 2.192, 22.769], [5.489, 7.444, 22.776], [1.986, 9.967, 22.574], [9.171, 7.194, 20.56], [8.946, 4.12, 20.372], [0.236, 9.926, 24.527], [0.239, 7.119, 24.587], [4.642, 9.665, 18.461], [5.262, 9.332, 14.818], [0.239, 8.556, 23.057], [0.209, 0.681, 20.715], [7.238, 3.312, 23.064], [9.027, 10.154, 20.28], [7.24, 7.12, 24.589], [3.739, 3.307, 23.061], [9.616, 0.544, 18.519], [5.357, 3.029, 19.881], [0.24, 1.867, 24.586], [8.987, 5.973, 24.164], [5.491, 2.194, 22.775], [0.142, 9.713, 16.438], [7.85, 1.396, 17.779], [5.49, 5.972, 24.165], [8.989, 2.195, 22.773], [0.237, 4.677, 24.532], [7.16, 3.303, 20.893], [2.39, 3.504, 16.82], [9.129, 8.38, 18.984], [1.988, 7.441, 22.771], [4.522, 4.558, 16.428], [7.238, 8.561, 23.061], [1.184, 4.543, 15.626], [6.408, 2.856, 18.014], [9.167, 1.705, 14.628], [4.786, 1.052, 19.975], [6.171, 2.899, 14.61], [3.974, 2.432, 17.985], [6.55, 6.198, 17.328], [10.435, 5.692, 14.889], [1.86, 8.772, 18.794], [1.406, 0.352, 15.781], [10.081, 6.692, 16.536], [0.377, 1.553, 14.588], [3.545, 2.36, 15.52], [6.872, 2.542, 13.036], [9.909, 8.807, 12.836], [5.548, 7.668, 19.522], [9.123, 2.979, 18.819], [8.67, 2.228, 16.197], [4.058, 7.029, 16.912], [6.813, 9.816, 15.387], [5.258, 2.656, 16.206], [3.723, 0.691, 18.361], [6.26, 6.153, 19.056], [8.606, 2.582, 13.212], [2.957, 0.1, 16.796], [7.816, 5.841, 19.838]]}, "structure_after_r2SCAN": {"cell_angstrom": [10.5, 10.5, 30.0], "elements": "O Si O O O O O O O O O O O Si Si Si O O Si Si O O O O Si Si O Si Si O Si O Si O O O O Si O Si Si O O O Si O O O O O Si O O O O O O O Si O Si O Si O O Si Si Si Si O O O Hf O O Hf Hf O O O O O O O O O O O O Hf O O O Hf O Hf O O O O O O Hf O Hf O O Hf Hf Hf O O Hf O O O Hf Hf O O O O Hf O Hf Hf O Hf O Hf O Hf O O Hf Hf O O O Hf O O O Hf O O Ge O O O O Nb O Nb O O O Ge O O O O O Nb Nb Ge Ge O O O", "tags": "01100111000100001100110111110001100100111000001010010110000111100011001111121122222111212221111211212221112211212222112211212122112221122211121211111111111111111111111111", "positions_angstrom": [[9.02, 7.674, 6.292], [8.346, 8.175, 12.383], [3.47, 7.293, 10.639], [6.569, 7.898, 8.902], [5.704, 0.952, 7.944], [2.101, 8.384, 12.394], [5.851, 0.646, 16.53], [2.615, 1.872, 9.785], [7.184, 9.766, 6.354], [5.627, 4.313, 5.726], [6.888, 3.154, 7.611], [1.35, 3.485, 11.464], [9.786, 10.264, 6.252], [10.114, 6.482, 6.63], [3.222, 9.884, 6.572], [6.782, 3.162, 5.982], [7.794, 6.844, 13.142], [0.88, 7.039, 14.299], [4.653, 4.762, 6.992], [9.652, 3.538, 6.266], [5.613, 5.61, 10.481], [1.119, 6.111, 10.986], [3.261, 10.345, 8.124], [5.882, 2.878, 9.951], [7.4, 6.422, 14.668], [2.39, 6.252, 9.976], [2.208, 9.794, 10.355], [0.896, 8.403, 13.432], [9.175, 4.836, 8.888], [6.327, 1.685, 5.492], [5.993, 0.391, 6.42], [6.877, 10.1, 10.269], [3.143, 8.772, 11.237], [0.166, 2.249, 6.125], [3.303, 5.57, 6.567], [10.343, 4.955, 13.038], [5.41, 5.811, 7.958], [2.508, 6.942, 6.984], [4.575, 9.49, 11.58], [5.466, 4.068, 11.003], [7.697, 8.868, 9.58], [2.224, 7.022, 8.577], [3.272, 8.268, 6.492], [9.987, 6.098, 8.222], [8.67, 9.215, 6.782], [1.891, 0.118, 5.951], [8.453, 8.036, 10.766], [4.352, 3.371, 7.828], [6.001, 1.074, 12.37], [10.084, 5.055, 5.82], [0.534, 0.724, 6.654], [9.712, 4.455, 10.367], [1.067, 7.062, 6.273], [1.435, 9.602, 14.376], [6.43, 3.918, 12.289], [8.748, 9.251, 8.404], [8.274, 3.358, 5.411], [9.363, 3.619, 7.85], [5.638, 2.512, 8.417], [3.98, 3.575, 11.452], [6.087, 10.098, 11.712], [5.858, 6.023, 15.046], [0.33, 4.76, 11.51], [4.597, 10.316, 5.852], [0.81, 0.624, 8.284], [6.348, 6.304, 9.157], [2.657, 3.329, 10.531], [5.118, 5.78, 16.497], [2.168, 0.381, 9.174], [7.698, 5.417, 9.152], [7.084, 9.186, 12.634], [2.733, 4.694, 9.594], [9.117, 8.236, 17.165], [3.414, 8.594, 21.053], [7.24, 8.269, 21.167], [1.708, 0.312, 24.355], [1.537, 9.411, 20.655], [2.565, 5.971, 19.93], [3.457, 6.711, 24.786], [3.457, 9.518, 24.727], [6.956, 9.52, 24.735], [6.959, 1.462, 24.785], [3.458, 4.269, 24.732], [7.02, 0.092, 19.942], [7.498, 9.536, 17.313], [4.894, 4.588, 19.509], [8.698, 4.316, 22.779], [7.968, 0.085, 14.538], [8.707, 7.037, 22.971], [8.707, 0.315, 24.357], [5.206, 9.564, 22.773], [1.37, 3.495, 18.904], [7.735, 7.799, 15.558], [5.39, 9.346, 20.5], [10.145, 5.351, 20.559], [1.708, 5.563, 24.359], [0.012, 2.918, 21.095], [8.455, 5.252, 15.024], [8.697, 9.564, 22.773], [0.867, 1.686, 17.283], [6.956, 4.271, 24.74], [5.207, 4.315, 22.778], [5.209, 0.314, 24.358], [3.315, 3.145, 21.093], [3.308, 7.45, 18.847], [2.0, 0.545, 19.556], [3.458, 1.459, 24.785], [-0.042, 2.9, 23.259], [1.736, 4.411, 20.645], [0.215, 1.645, 19.308], [1.705, 4.311, 22.776], [-0.159, 8.234, 21.19], [3.46, 8.149, 23.256], [1.708, 1.785, 22.967], [5.208, 7.036, 22.973], [1.705, 9.56, 22.772], [8.908, 6.84, 20.723], [8.679, 3.75, 20.585], [-0.044, 9.519, 24.724], [-0.041, 6.711, 24.785], [4.37, 9.333, 18.655], [5.174, 9.012, 14.82], [-0.042, 8.148, 23.255], [-0.057, 0.298, 20.914], [6.958, 2.905, 23.262], [8.76, 9.784, 20.468], [6.959, 6.713, 24.787], [3.458, 2.9, 23.259], [9.36, 0.168, 18.714], [5.087, 2.701, 20.077], [-0.04, 1.46, 24.784], [8.706, 5.565, 24.362], [5.21, 1.787, 22.973], [-0.094, 9.567, 16.541], [7.595, 1.081, 17.966], [5.209, 5.564, 24.363], [8.708, 1.788, 22.971], [-0.043, 4.269, 24.73], [6.893, 2.922, 21.096], [2.082, 3.212, 17.032], [8.882, 8.014, 19.145], [1.708, 7.034, 22.969], [4.435, 4.286, 16.561], [6.957, 8.154, 23.259], [1.018, 4.358, 15.797], [6.127, 2.504, 18.204], [8.961, 1.52, 14.84], [4.527, 0.71, 20.17], [5.864, 2.649, 14.729], [3.701, 2.143, 18.175], [6.416, 5.889, 17.523], [10.382, 5.558, 14.936], [1.597, 8.407, 18.976], [1.222, 0.15, 15.897], [10.03, 6.624, 16.531], [0.179, 1.402, 14.777], [3.242, 2.084, 15.724], [6.693, 2.464, 13.185], [9.84, 8.609, 12.908], [5.293, 7.323, 19.699], [8.856, 2.601, 19.045], [8.432, 1.96, 16.428], [3.948, 6.734, 17.08], [6.642, 9.598, 15.496], [4.986, 2.376, 16.362], [3.471, 0.384, 18.549], [6.026, 5.814, 19.226], [8.406, 2.502, 13.5], [2.703, -0.19, 16.998], [7.557, 5.468, 20.048]]}, "run_times": ["melt and quench of 2 cells with the learned potential PET-MAD, 64 runs (170 atoms): 2,487 to 5,472 s each on 4 vCPUs (AMD EPYC, Intel Xeon).", "r²SCAN relaxation, 128 runs (170 atoms): 121 to 1,749 s each on 16 vCPUs (AMD EPYC, Intel Xeon).", "HSE06 single point, 4 runs (170 atoms): 461 to 986 s each on 16 vCPUs (AMD EPYC, Intel Xeon)."]}